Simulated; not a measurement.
{"material": "Ti₃Au on Cd₂SeTe(110)", "family": "metallic compounds on III–V and II–VI semiconductors", "design": {"semiconductor": "Cd2SeTe", "face": "(110)", "contact": "Ti3Au"}, "name": "Ti₃Au on Cd₂SeTe(110)", "semiconductor": "Cd2SeTe", "semiconductor_face": "(110)", "contact": "Ti3Au", "contact_structure": "relaxed from COD 1510314", "contact_space_group": "Pm-3n", "spin": "none, so any magnetic order is left out", "terminating_element": null, "segregated_element": null, "method": "Periodic cells of alternating semiconductor and contact, each with two interfaces and its own orientation of the contact, which takes the strain. The learned potential PET-MAD chose each cell's endings and arrangement. Our DFT code then relaxed all but the semiconductor's middle in r²SCAN (PAW, 480 eV). A barrier joins r²SCAN's Fermi level to the bulk's HSE06 band edges through the electrostatic potential in that middle, with spin–orbit coupling in the valence edge. It and the interface energy are means of the cell's two interfaces. The interface energy is against the bulk semiconductor and the strained contact, whose strain energy is the learned potential's, at the chemical potentials given, which are in the middle of any range that is left free, and against the pure element for any added atoms. That with no reservoir has each cell at the potentials that favour it least, of those that the two crystals allow with the difference between the two mixed elements held as given. A relaxation has settled once its forces are under 0.12 eV/Å and the next step promises under 0.03 eV, or once they are under 0.35 eV/Å and two steps have gained under 0.03 eV.", "check_against_measurements": {"summary": "This method failed its comparison with measurements on such contacts. Against 47 published barriers of cleanly laid contacts on III–V crystals, nearly all pure metals and two on an antimony-covered face, it was 0.30 eV off (root mean square), and 0.19 eV too low on average. The difference between two contacts on one crystal was 0.22 eV off, which is worse than the 0.17 eV of predicting none, though the difference between two semiconductors under one metal did beat that. These compounds, the ordered alloys and interface energies are unchecked. So these values are this method's, and aren't known to be a real contact's.", "properties": {}}, "notes": ["with one cell, the barrier is that of the arrangement found, and another search could give a different one", "every interface is clean and at 0 K; the search lets the outer 3 to 4 Å of each crystal mix, which for a reactive metal can take up most or all of the contact, as that may be only 11 Å thick", "the search is short and can miss the lowest arrangement, and the barriers have no image lowering or band bending", "the k-mesh is shifted to leave out the zone's centre, so states at a band's very edge aren't sampled; a negative barrier means that the Fermi level lies in the band, and its size is rough", "VASP supplied the band edges' small steps from the k-mesh to the true extrema, and the spin–orbit shift", "the two mixed elements' chemical potentials differ as the energies of formation of CdSe and CdTe do, or as nearly as the contact allows", "Cd₂SeTe is an ordered crystal, which stands for the alloy with equal parts", "a parent compound's calculated gap is 0.2 to 0.4 eV too narrow, so this crystal's is probably narrower than the real alloy's", "the comparison with measurements above has no II–VI crystal; in a separate one, electron barriers on ZnS, ZnTe and CdTe were nearly 0.4 eV too low"], "caution": "Some of these results are doubtful; see the notes after them.", "electron_barrier_eV": -0.44, "hole_barrier_eV": 1.54, "hse06_band_gap_eV": 1.1, "interface_energy_J_per_m2": 0.42, "interface_energy_with_no_reservoir_J_per_m2": 0.92, "values_are": "means over the cells", "cells_without_a_result": 0, "barrier_standard_error_eV": 0.14, "barrier_standard_error_is": "from the 0.14 eV by which such a contact's cells usually scatter", "chemical_potentials_against_the_elements_eV": {"Cd": -0.55, "Se": -0.95, "Te": -0.55, "Ti": -0.27, "Au": -0.8}, "cells": [{"contact_face": "(110)", "contact_strains_percent": [2.2, 1.6], "area_angstrom2": 113.9, "formula": "Au18Cd39Se25Te22Ti64", "electron_barrier_eV": -0.44, "hole_barrier_eV": 1.54, "interface_energy_J_per_m2": 0.42, "rough_electron_barriers_at_the_semiconductors_upper_and_lower_faces_from_the_field_in_its_middle_eV": [-0.37, -0.51], "depth_of_the_deepest_atom_whose_bonding_differs_from_the_bulks_angstrom": 4.9, "k_mesh": [4, 2, 1], "largest_force_eV_per_angstrom": 0.065, "relaxation_settled": true, "thickest_mixed_layer_angstrom": 1.3, "contact_atoms": 82, "contact_atoms_over_3.6_angstrom_from_the_semiconductors": 48, "structure_from_the_learned_potential": {"lattice_angstrom": [[9.002, 0.0, 0.0], [0.0, 12.648, 0.0], [3.645, -2.498, 35.903]], "species": ["Au", "Au", "Au", "Au", "Au", "Au", "Ti", "Ti", "Ti", "Ti", "Ti", "Ti", "Ti", "Ti", "Ti", "Ti", "Ti", "Ti", "Se", "Ti", "Ti", "Ti", "Ti", "Ti", "Se", "Se", "Se", "Te", "Se", "Te", "Cd", "Te", "Cd", "Cd", "Te", "Cd", "Se", "Cd", "Se", "Cd", "Se", "Cd", "Se", "Cd", "Cd", "Te", "Cd", "Te", "Cd", "Te", "Cd", "Te", "Se", "Cd", "Se", "Cd", "Se", "Cd", "Se", "Cd", "Cd", "Te", "Cd", "Te", "Cd", "Te", "Cd", "Te", "Se", "Cd", "Se", "Cd", "Se", "Cd", "Se", "Cd", "Cd", "Te", "Cd", "Te", "Cd", "Te", "Cd", "Te", "Se", "Cd", "Se", "Cd", "Se", "Cd", "Se", "Cd", "Cd", "Cd", "Cd", "Cd", "Te", "Te", "Te", "Te", "Se", "Se", "Se", "Se", "Ti", "Te", "Cd", "Cd", "Te", "Ti", "Cd", "Ti", "Ti", "Ti", "Ti", "Ti", "Ti", "Ti", "Ti", "Ti", "Au", "Au", "Au", "Au", "Au", "Au", "Ti", "Ti", "Ti", "Ti", "Ti", "Ti", "Ti", "Ti", "Ti", "Ti", "Ti", "Ti", "Ti", "Ti", "Ti", "Ti", "Ti", "Ti", "Au", "Au", "Au", "Au", "Au", "Au", "Ti", "Ti", "Ti", "Ti", "Ti", "Ti", "Ti", "Ti", "Ti", "Ti", "Ti", "Ti", "Ti", "Ti", "Ti", "Ti", "Ti", "Ti"], "cartesian_positions_angstrom": [[3.635, 9.912, -14.005], [0.534, 1.561, -13.95], [8.14, 9.921, -13.941], [6.585, 5.718, -13.892], [2.168, 5.799, -13.878], [5.119, 1.526, -13.786], [2.818, 3.114, -13.221], [8.852, 4.17, -13.218], [6.046, 8.315, -13.144], [8.935, 7.258, -13.09], [2.738, 0.145, -13.081], [5.744, 11.485, -12.92], [8.825, 12.052, -12.458], [1.556, 10.22, -12.18], [2.8, 7.975, -11.95], [4.351, 5.861, -11.964], [7.311, 1.437, -11.899], [5.864, 3.641, -11.824], [3.779, 11.365, -11.27], [1.342, 5.221, -11.299], [1.306, 2.047, -11.264], [7.372, 6.119, -11.302], [4.174, 1.3, -11.09], [8.029, 9.175, -11.167], [3.39, 3.681, -10.868], [8.361, 3.675, -10.8], [7.026, 11.501, -10.712], [5.497, 8.217, -10.513], [2.774, 6.512, -9.781], [1.316, 9.276, -9.585], [0.526, 12.058, -9.692], [6.225, 1.87, -9.26], [5.543, 5.38, -9.18], [4.586, 12.233, -8.706], [2.233, 1.329, -8.734], [8.63, 6.409, -8.838], [8.865, 11.308, -6.869], [6.828, 9.805, -6.468], [9.089, 4.765, -6.726], [6.861, 3.273, -6.713], [4.402, 10.823, -6.604], [1.932, 9.624, -6.691], [4.623, 4.768, -6.745], [2.367, 3.35, -6.706], [9.002, 12.537, -4.5], [6.751, 7.905, -4.5], [9.002, 6.213, -4.5], [6.751, 1.58, -4.5], [4.501, 12.537, -4.5], [2.25, 7.905, -4.5], [4.501, 6.213, -4.5], [2.25, 1.58, -4.5], [9.002, 11.068, -2.25], [6.751, 9.598, -2.25], [9.002, 4.744, -2.25], [6.751, 3.273, -2.25], [4.501, 11.068, -2.25], [2.25, 9.598, -2.25], [4.501, 4.744, -2.25], [2.25, 3.273, -2.25], [9.002, 12.537, 0.0], [6.751, 7.905, 0.0], [9.002, 6.213, 0.0], [6.751, 1.58, 0.0], [4.501, 12.537, 0.0], [2.25, 7.905, 0.0], [4.501, 6.213, 0.0], [2.25, 1.58, 0.0], [9.002, 11.068, 2.25], [6.751, 9.598, 2.25], [9.002, 4.744, 2.25], [6.751, 3.273, 2.25], [4.501, 11.068, 2.25], [2.25, 9.598, 2.25], [4.501, 4.744, 2.25], [2.25, 3.273, 2.25], [9.002, 12.537, 4.5], [6.751, 7.905, 4.5], [9.002, 6.213, 4.5], [6.751, 1.58, 4.5], [4.501, 12.537, 4.5], [2.25, 7.905, 4.5], [4.501, 6.213, 4.5], [2.25, 1.58, 4.5], [9.004, 11.027, 6.79], [6.735, 9.546, 6.847], [8.951, 4.767, 6.715], [6.834, 3.122, 6.824], [4.495, 11.11, 6.838], [2.303, 9.542, 6.843], [4.551, 4.522, 6.504], [2.169, 3.37, 6.627], [8.702, 0.336, 8.509], [4.278, 0.399, 8.66], [4.785, 6.246, 8.372], [0.296, 6.193, 8.916], [2.599, 7.751, 9.103], [6.975, 7.721, 9.124], [1.948, 1.964, 9.026], [6.54, 1.872, 9.28], [0.205, 5.13, 11.608], [0.908, 9.459, 11.742], [5.905, 10.174, 11.794], [3.849, 4.545, 11.612], [1.624, 2.828, 11.781], [8.919, 0.555, 11.93], [6.422, 7.346, 11.94], [3.399, 7.63, 11.934], [3.59, 13.148, 11.846], [0.41, 7.392, 13.133], [6.143, -0.125, 13.191], [3.88, 2.778, 13.346], [7.947, 9.879, 13.209], [2.091, 5.216, 13.34], [1.983, 10.046, 13.964], [4.956, 5.789, 13.84], [7.985, 4.86, 13.89], [4.99, 9.115, 13.957], [1.929, 0.56, 14.054], [8.118, 1.849, 14.156], [7.23, 7.503, 14.756], [2.736, 7.462, 14.777], [1.338, 3.182, 14.832], [5.892, 3.233, 14.903], [8.737, 11.702, 14.986], [4.156, 11.662, 15.015], [0.461, 9.042, 15.701], [0.509, 5.858, 15.716], [6.475, 10.129, 15.772], [3.585, 4.793, 15.758], [6.53, 0.636, 15.899], [3.479, 1.636, 15.936], [8.103, 3.315, 16.649], [1.94, 11.659, 16.626], [4.988, 7.46, 16.538], [6.519, 5.395, 16.522], [0.508, 1.152, 16.684], [3.49, 9.557, 16.592], [8.0, 7.992, 17.47], [2.014, 3.793, 17.514], [5.017, -0.422, 17.574], [2.025, 6.947, 17.473], [5.043, 2.759, 17.562], [7.985, 11.144, 17.564], [8.754, 5.388, 18.421], [2.726, 1.13, 18.476], [5.75, 9.561, 18.396], [4.285, 5.384, 18.406], [7.284, 1.173, 18.464], [1.237, 9.564, 18.408], [6.505, 6.95, 19.28], [0.497, 2.721, 19.327], [3.494, 11.165, 19.304], [6.532, 3.813, 19.321], [0.498, -0.449, 19.371], [3.49, 7.992, 19.265], [5.011, 1.199, 20.167], [8.025, 9.596, 20.278], [2.001, 5.319, 20.141], [3.498, 3.261, 20.176], [6.482, 11.697, 20.183], [0.556, 7.481, 20.228], [4.995, 5.924, 21.106], [8.059, 1.699, 21.135], [1.96, 10.09, 21.085], [7.977, 4.847, 21.124], [1.933, 0.561, 21.148], [5.038, 9.045, 21.014]]}, "structure_relaxed_in_r2scan": {"lattice_angstrom": [[9.002, 0.0, 0.0], [0.0, 12.648, 0.0], [3.64, -2.433, 35.95]], "species": ["Au", "Au", "Au", "Au", "Au", "Au", "Ti", "Ti", "Ti", "Ti", "Ti", "Ti", "Ti", "Ti", "Ti", "Ti", "Ti", "Ti", "Se", "Ti", "Ti", "Ti", "Ti", "Ti", "Se", "Se", "Se", "Te", "Se", "Te", "Cd", "Te", "Cd", "Cd", "Te", "Cd", "Se", "Cd", "Se", "Cd", "Se", "Cd", "Se", "Cd", "Cd", "Te", "Cd", "Te", "Cd", "Te", "Cd", "Te", "Se", "Cd", "Se", "Cd", "Se", "Cd", "Se", "Cd", "Cd", "Te", "Cd", "Te", "Cd", "Te", "Cd", "Te", "Se", "Cd", "Se", "Cd", "Se", "Cd", "Se", "Cd", "Cd", "Te", "Cd", "Te", "Cd", "Te", "Cd", "Te", "Se", "Cd", "Se", "Cd", "Se", "Cd", "Se", "Cd", "Cd", "Cd", "Cd", "Cd", "Te", "Te", "Te", "Te", "Se", "Se", "Se", "Se", "Ti", "Te", "Cd", "Cd", "Te", "Ti", "Cd", "Ti", "Ti", "Ti", "Ti", "Ti", "Ti", "Ti", "Ti", "Ti", "Au", "Au", "Au", "Au", "Au", "Au", "Ti", "Ti", "Ti", "Ti", "Ti", "Ti", "Ti", "Ti", "Ti", "Ti", "Ti", "Ti", "Ti", "Ti", "Ti", "Ti", "Ti", "Ti", "Au", "Au", "Au", "Au", "Au", "Au", "Ti", "Ti", "Ti", "Ti", "Ti", "Ti", "Ti", "Ti", "Ti", "Ti", "Ti", "Ti", "Ti", "Ti", "Ti", "Ti", "Ti", "Ti"], "cartesian_positions_angstrom": [[3.642, 9.846, -14.075], [0.577, 1.484, -14.015], [8.154, 9.824, -14.038], [6.621, 5.645, -13.953], [2.168, 5.722, -13.951], [5.099, 1.435, -13.81], [2.829, 3.06, -13.215], [8.878, 4.109, -13.223], [6.069, 8.231, -13.186], [8.946, 7.219, -13.148], [2.756, 0.051, -13.053], [5.726, 11.346, -12.978], [8.784, 11.939, -12.6], [1.59, 10.096, -12.271], [2.912, 7.9, -12.101], [4.413, 5.81, -11.994], [7.369, 1.404, -11.963], [5.904, 3.546, -11.862], [3.799, 11.294, -11.223], [1.357, 5.191, -11.34], [1.338, 2.032, -11.324], [7.334, 6.058, -11.365], [4.136, 1.223, -11.077], [8.073, 9.155, -11.218], [3.416, 3.647, -10.863], [8.406, 3.664, -10.784], [7.011, 11.506, -10.794], [5.558, 8.216, -10.543], [2.814, 6.523, -9.882], [1.316, 9.328, -9.578], [0.668, 12.116, -10.009], [6.247, 1.851, -9.284], [5.61, 5.312, -9.204], [4.496, 12.291, -8.663], [2.159, 1.358, -8.674], [8.727, 6.532, -9.018], [8.891, 11.339, -6.829], [6.856, 9.898, -6.376], [9.038, 4.839, -6.771], [6.84, 3.275, -6.752], [4.411, 10.821, -6.57], [1.935, 9.671, -6.686], [4.598, 4.775, -6.724], [2.306, 3.42, -6.706], [9.002, 12.537, -4.5], [6.751, 7.905, -4.5], [9.002, 6.213, -4.5], [6.751, 1.58, -4.5], [4.501, 12.537, -4.5], [2.25, 7.905, -4.5], [4.501, 6.213, -4.5], [2.25, 1.58, -4.5], [9.002, 11.068, -2.25], [6.751, 9.598, -2.25], [9.002, 4.744, -2.25], [6.751, 3.273, -2.25], [4.501, 11.068, -2.25], [2.25, 9.598, -2.25], [4.501, 4.744, -2.25], [2.25, 3.273, -2.25], [9.002, 12.537, 0.0], [6.751, 7.905, 0.0], [9.002, 6.213, 0.0], [6.751, 1.58, 0.0], [4.501, 12.537, 0.0], [2.25, 7.905, 0.0], [4.501, 6.213, 0.0], [2.25, 1.58, 0.0], [9.002, 11.068, 2.25], [6.751, 9.598, 2.25], [9.002, 4.744, 2.25], [6.751, 3.273, 2.25], [4.501, 11.068, 2.25], [2.25, 9.598, 2.25], [4.501, 4.744, 2.25], [2.25, 3.273, 2.25], [9.002, 12.537, 4.5], [6.751, 7.905, 4.5], [9.002, 6.213, 4.5], [6.751, 1.58, 4.5], [4.501, 12.537, 4.5], [2.25, 7.905, 4.5], [4.501, 6.213, 4.5], [2.25, 1.58, 4.5], [8.999, 11.038, 6.771], [6.729, 9.566, 6.855], [8.956, 4.741, 6.684], [6.815, 3.133, 6.833], [4.49, 11.129, 6.832], [2.299, 9.565, 6.841], [4.538, 4.527, 6.497], [2.175, 3.324, 6.694], [8.738, 0.337, 8.535], [4.258, 0.372, 8.74], [4.778, 6.271, 8.357], [0.304, 6.228, 8.86], [2.604, 7.79, 9.067], [6.975, 7.751, 9.086], [1.952, 1.96, 9.094], [6.536, 1.857, 9.257], [0.206, 5.22, 11.567], [0.948, 9.485, 11.709], [5.936, 10.075, 11.857], [3.838, 4.491, 11.536], [1.41, 2.901, 11.934], [8.886, 0.575, 11.888], [6.531, 7.228, 11.971], [3.453, 7.518, 11.935], [3.641, 13.092, 12.012], [0.488, 7.435, 13.176], [6.231, -0.256, 13.268], [3.832, 2.844, 13.408], [8.043, 9.85, 13.258], [2.094, 5.167, 13.325], [2.061, 10.031, 13.948], [4.936, 5.729, 13.827], [7.992, 4.84, 13.855], [5.104, 8.944, 13.992], [1.828, 0.579, 14.083], [8.108, 1.863, 14.128], [7.285, 7.463, 14.826], [2.775, 7.421, 14.829], [1.306, 3.189, 14.904], [5.891, 3.24, 14.931], [8.733, 11.681, 15.008], [4.14, 11.6, 15.025], [0.507, 8.998, 15.726], [0.533, 5.836, 15.731], [6.481, 10.101, 15.798], [3.545, 4.781, 15.771], [6.568, 0.652, 15.935], [3.482, 1.603, 15.911], [8.073, 3.282, 16.674], [1.939, 11.632, 16.652], [5.02, 7.438, 16.576], [6.528, 5.382, 16.574], [0.497, 1.143, 16.715], [3.498, 9.515, 16.619], [8.015, 7.965, 17.516], [2.012, 3.763, 17.539], [5.019, -0.446, 17.587], [2.02, 6.923, 17.502], [5.022, 2.726, 17.565], [7.97, 11.116, 17.59], [8.77, 5.353, 18.416], [2.719, 1.112, 18.476], [5.752, 9.551, 18.411], [4.283, 5.349, 18.4], [7.286, 1.154, 18.497], [1.235, 9.549, 18.42], [6.503, 6.922, 19.265], [0.515, 2.701, 19.356], [3.492, 11.161, 19.314], [6.537, 3.772, 19.323], [0.492, -0.459, 19.384], [3.5, 7.973, 19.273], [5.009, 1.17, 20.173], [8.007, 9.588, 20.254], [2.017, 5.293, 20.144], [3.505, 3.239, 20.163], [6.502, 11.691, 20.19], [0.554, 7.446, 20.218], [5.014, 5.891, 21.074], [8.062, 1.679, 21.18], [1.92, 10.095, 21.074], [8.0, 4.82, 21.114], [1.954, 0.557, 21.17], [5.046, 9.042, 21.026]]}}], "notes_on_the_results": {"notes": ["in cell 1 the two interfaces together are rich in the semiconductor's anions, as the search could choose among a face's endings and add atoms; a real contact with fewer to draw on could have another barrier", "at electron barriers under 0.14 eV the Fermi level is inside r²SCAN's own conduction band, whose electrons may hold the barrier up", "the search could add or remove atoms at the chemical potentials given, as if from a reservoir, and the interface energy includes what that gained; had the two crystals been their only source, with pure elements left over or the alloy's proportions shifted, the same cells would give 0.92 J/m², or less if those elements reacted in turn"]}, "run_times": ["structure search with the learned potential PET-MAD (168 atoms): 1,506 s on 16 vCPUs (AMD EPYC).", "r²SCAN relaxation in our DFT code (168 atoms): 636 s on 60 vCPUs (AMD EPYC).", "r²SCAN single point in our DFT code (168 atoms): 711 s on 60 vCPUs (Intel Xeon)."]}